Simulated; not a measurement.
{"title": "the first reaction of Br₂ near the Si–Si back bond of (*Si)₂SiBr₂, on Si(100)-(2×1), with one H on each dimer atom (after 1 HBr)", "sort": "an etchant's first reaction at a bond", "process": "chemical etching, by neutral molecules or atoms in a vacuum, with no ions, light or solvent", "equation": "the surface + Br₂(g) → Br (on a further Si45 and a further Si53) + Br (on a further Si52), with the surface's Si45–Si53 parted", "notation": "A star marks an atom that is bound to the rest of the solid, a dot a dangling bond, and (g) one molecule or atom in the gas.", "surface": "Si(100)-(2×1), with one H on each dimer atom. On the reacting Si atom, Br took the place of H. The surface had already been through (*Si)₂(*SiH)SiBr + HBr(g) → (*Si)₂SiBr₂ + *SiH₂. Each earlier step gave the lowest such product that a search found, whatever its barrier.", "molecules": ["Br₂, bromine"], "method": {"slab": "The slab was cut from the bulk crystal, with 7 atomic layers and an H-capped back. The lowest 2 layers and their H are held. For this record DFT relaxed all but the 32 held atoms of the slab's 82 (Si₅₆H₂₄Br₂), in a periodic cell of 10.87 by 10.87 Å at 90° (1.18 nm²) that is 27.5 Å high. The cell's sides and the held atoms' places were set beforehand, with our DFT code, another plane-wave PAW code.", "dft": "Plane-wave PAW DFT in VASP 6.6.1, with a cutoff of 500 eV, a 2×2 mesh of k-points shifted from Γ by 0.5 and 0.5 of a step, Gaussian smearing of 0.01 eV and a dipole correction. Each gas is one molecule in a box, at the same cutoff. The PAW datasets are VASP's Br_GW, H_GW and Si, whose projectors are applied in real space on slabs. Structures were converged on r²SCAN+rVV10's own forces, to 0.03 eV/Å unless a doubt says otherwise, by our optimiser, in which a learned potential only chooses the next point. Each energy is then a single point from a fresh start, with its total moment held at a whole number. Where a closed shell on a slab had orbitals that polarise easily, or a narrow gap, a start with opposed moments was tried too, and a triplet if that won, if the gap was narrow or, in r²SCAN+rVV10, if one atom had filled and empty levels close together. A molecule with a small gap was tried at other total moments. Other methods began from r²SCAN+rVV10's moments, and on a slab kept an open shell's total. The lowest state is given, and that search can miss a lower one. The values in HSE06-D3(BJ), rev-vdW-DF2 and RPBE are such single points on r²SCAN+rVV10's structures, and not those methods' own minima or saddles. RPBE has no dispersion term, so can put a state that dispersion binds, as it does a large adsorbed molecule, far too high. Short launches in RPBE start each run, seed its spins, and print the charges of r²SCAN+rVV10's orbitals, which they then hold still. Their energies and forces, of which VASP can warn, aren't used. HSE06's exact exchange is on VASP's coarser grid (PRECFOCK = Fast), which by an estimate puts about 1% of such cases off by 0.02 to 0.05 eV, or over 10% of a small value.", "search": "Paths were searched with the potential PET-MAD (PET-MAD-S 1.6, learned from r²SCAN without spin), with D3(BJ) added. From 5 choices of reacting atoms it relaxed 107 poses with the bonds half made, tried to climb from 17 of them to saddles, and drove the bonds from 10 other starts, and found 14 paths, repeats included. The choices were of these sorts: end on; side on. 8 of the lowest paths were then tried in DFT. The record gives one that runs downhill from the gas if there is one, and otherwise the lowest, preferring those without side reactions. Each saddle has a negative curvature in DFT, and was followed down on both sides. A lower path, or another reaction altogether, may exist. Any barrier between the gas and the path's start wasn't searched for in DFT. Beside those counts, a second search from 33 new starts, with another learned potential, offered DFT two further paths. The path that is given came from it. Paths that begin after some other reaction were refused.", "zero_point_terms": "They are harmonic, from the vibrations of 11 atoms at and around the reacting bonds, with all the others held. DFT's are from central differences of 0.03 Å, which soften the turning of an X–H, so that a free H₂'s or HF's reads up to about 200i cm⁻¹. "}, "known_errors": ["Where 17 saddles from the same search were set against experiments, mostly for small molecules on silicon and metals, r²SCAN+rVV10's energy from the gas was off by 0.38 eV on average (70% of their mean size), and too low in 16. Against seven measured activation energies of eliminations from silanes, halodisilanes and germanes in the gas, r²SCAN+rVV10 with zero-point terms was off by 0.18 eV on average (8%), and missed our mark on the changes between like reactions (0.28 eV off, or about 100% of their mean size). On those molecules ωB97M-V (7%) and CCSD(T) (5%) met our marks. The highest step of one atom's removal didn't predict the measured activation energies of eight whole etches of Si and SiO₂, and missed our mark. Three of those, all by halogens or their atoms, had a stage for which no path to a stable product was found, and the other five were off by 0.8 eV on average (about 80%). These checks, and any counts of repeated searches, are from calculations in our DFT code, another code. The quickest 26 of 28 steps that were searched afresh in both codes had the same sort of outcome, though in one a search found only a part of the path. Their r²SCAN+rVV10 barriers and other energies differed by a mean 0.018 eV (under 2%), and by at most 0.05 eV but for two reaction energies (0.13 and 0.28 eV), whose searches probably found different products. The other 2 weren't compared.", "In a random 44 steps with a whole barrier, a harder search from another seed moved that by a mean 0.04 eV (3%), and lowered no highest saddle by over 0.05 eV, but in two it found only a barrier 0.3 or 0.5 eV (5 or 48%) higher. Of eight with a partial or stray path, it lowered one by 1.05 eV (75% of those barriers' mean). Of 11 with no barrier, it gave a saddle in one. ", "Energies are electronic ones, extrapolated to no smearing, with no zero-point, thermal or entropy terms and no spin–orbit coupling. They hold for this slab and coverage, and the slab's size wasn't varied for this case.", "A surface that earlier steps prepared may not be in its lowest form. ", "Only this bond was searched, so the etchant may react more easily at another. "], "doubts": ["This is the flat monohydride, whereas a wafer that was last cleaned in HF is rougher and richer in H.", "Some of these results are doubtful; see the notes after them."], "reacting_bonds": {"mechanism_searched": "A search for the cleavage of just this bond found no path from the whole etchant and surface. So this one asked only for one Br–Br bond's parting beside it, and the equation tells what followed.", "how_the_search_began": "side on", "bonds_to_break": ["Br83–Br84"], "pairs_that_the_search_drew_together": ["Si49–Br83", "Si48–Br84"], "bonds_free_to_break_or_stay": ["Si49–Si48"]}, "outcome": "One saddle was found on the path.", "values": [{"quantity": "barrier", "definition": "The energy of the saddle less that of the adsorbed complex. The path itself starts 0.04 eV above the latter, and no barrier between those two was calculated.", "eV": {"r²SCAN+rVV10": 0.45, "HSE06-D3(BJ)": 0.57, "rev-vdW-DF2": 0.36, "RPBE": 0.68}}, {"quantity": "saddle's energy from the gas", "definition": "The energy of the saddle less that of the reactants apart. It's negative where the saddle lies below the gas's level.", "eV": {"r²SCAN+rVV10": 0.07, "HSE06-D3(BJ)": 0.11, "rev-vdW-DF2": -0.09, "RPBE": 0.8}}, {"quantity": "reverse barrier", "definition": "The energy of the saddle less that of the path's end.", "eV": {"r²SCAN+rVV10": 0.67, "HSE06-D3(BJ)": 0.86, "rev-vdW-DF2": 0.53, "RPBE": 0.2}}, {"quantity": "largest rise", "definition": "Each method's own largest rise from one state to a later one, between the reactants and the products, among the states that it calculated. In r²SCAN+rVV10 it's from the adsorbed complex to the saddle.", "eV": {"r²SCAN+rVV10": 0.45, "HSE06-D3(BJ)": 0.57, "rev-vdW-DF2": 0.36, "RPBE": 0.8}}, {"quantity": "adsorption energy", "definition": "The energy of the adsorbed complex less that of the reactants apart. It's negative where the gas binds, before it reacts. Only places near the reacting sites were searched.", "eV": {"r²SCAN+rVV10": -0.39, "HSE06-D3(BJ)": -0.46, "rev-vdW-DF2": -0.45, "RPBE": 0.12}}, {"quantity": "reaction energy", "definition": "The energy of the path's end less that of the reactants apart. It's negative where the step releases energy. The product is the minimum in which this path ends, and may not be the lowest.", "eV": {"r²SCAN+rVV10": -0.61, "HSE06-D3(BJ)": -0.75, "rev-vdW-DF2": -0.61, "RPBE": 0.6}}], "states": {"about": "All of these are r²SCAN+rVV10's, unless a key names another method. An atom's number is its place in the cell, and a bonded neighbour is any atom within about 1.3 times the sum of the covalent radii, which at a saddle can be a mere contact. Energies count from the surface before the step, with any arriving gas far away. An imaginary wavenumber is from DFT's curvature along a direction that the optimiser's model gave, so its size is roughly a lower limit. Stiff vibrations are the harmonic ones above 1300 cm⁻¹, of the atoms around the reacting bonds alone. A slab's gap and edges are those of the whole thin slab at its k-points, surface states and underside included, so they aren't the material's own. Those points omit Γ, so they can overstate even the slab's gap, and serve only to compare states. Where a molecule has no bound empty level, its LUMO is a state of its box. The dipole is the whole cell's, and is positive where its positive end is on top. Bader's charges are left out where their basins were doubtful, and on a slab with covalent bonds between like atoms, where their signs can mislead. Hirshfeld's are on another scale, and are usually several times smaller. ", "in_order": [{"state": "the surface before the step", "is": "a minimum", "lengths_Å": {"Si49–Si48": 2.34}, "stiff_vibrations_per_cm": [2162], "bonded_neighbours_Å": {"Si48": "Si49 2.34, Si36 2.35, Si56 2.36, Si33 2.38", "Si49": "Br80 2.23, Br81 2.24, Si48 2.34, Si41 2.34"}, "hirshfeld_charges_e": {"Si48": -0.01, "Si49": 0.14}, "gap_eV": {"r²SCAN+rVV10": 1.73, "HSE06-D3(BJ)": 2.16}, "band_edges_from_the_vacuum_eV": {"r²SCAN+rVV10": {"highest_filled": -5.41, "lowest_empty": -3.68}, "HSE06-D3(BJ)": {"highest_filled": -5.67, "lowest_empty": -3.51}}, "dipole_e_Å": -0.06}, {"state": "the arriving gas", "is": "a molecule of Br₂", "lengths_Å": {"Br83–Br84": 2.29}, "bonded_neighbours_Å": {"Br83": "Br84 2.29", "Br84": "Br83 2.29"}, "hirshfeld_charges_e": {"Br83": 0.0, "Br84": 0.0}, "homo_lumo_gap_eV": {"r²SCAN+rVV10": 2.64, "HSE06-D3(BJ)": 3.7}}, {"state": "the adsorbed complex", "is": "a minimum off the path, the lowest that was found with the gas whole, which may lie at another site", "energy_eV": -0.39, "lengths_Å": {"Br83–Br84": 2.35, "Br83–H74": 2.11, "Br83–Si51": 3.29}, "stiff_vibrations_per_cm": [2169], "bonded_neighbours_Å": {"Si51": "H74 1.52, Si46 2.35, Si43 2.36, Si56 2.41", "H74": "Si51 1.52", "Br83": "Br84 2.35", "Br84": "Br83 2.35"}, "hirshfeld_charges_e": {"Si51": 0.07, "H74": -0.07, "Br83": 0.05, "Br84": -0.03}, "gap_eV": {"r²SCAN+rVV10": 1.25, "HSE06-D3(BJ)": 1.84}, "dipole_e_Å": -0.25}, {"state": "the path's start", "is": "a minimum", "energy_eV": -0.34, "lengths_Å": {"Br83–Br84": 2.35, "Si49–Br83": 4.78, "Si48–Br84": 4.71, "Si49–Si48": 2.35}}, {"state": "the saddle", "is": "a saddle", "energy_eV": 0.07, "lengths_Å": {"Br83–Br84": 2.55, "Si49–Br83": 4.33, "Si48–Br84": 3.73, "Si49–Si48": 2.37}, "stiff_vibrations_per_cm": [2201], "bonded_neighbours_Å": {"Si48": "Si56 2.36, Si33 2.37, Si49 2.37, Si36 2.38", "Si49": "Br81 2.23, Br80 2.23, Si41 2.33, Si48 2.37", "Br83": "Br84 2.55", "Br84": "Br83 2.55, Si53 2.61, Si45 2.76"}, "hirshfeld_charges_e": {"Si48": -0.01, "Si49": 0.14, "Br83": -0.17, "Br84": 0.07}, "gap_eV": {"r²SCAN+rVV10": 1.1, "HSE06-D3(BJ)": 1.54}, "dipole_e_Å": -0.49, "other_bonds_since_the_reactants": "Si45–Br84 and Si53–Br84 formed"}, {"state": "the path's end", "is": "a minimum", "energy_eV": -0.61, "lengths_Å": {"Br83–Br84": 3.35, "Si49–Br83": 6.15, "Si48–Br84": 4.17, "Si49–Si48": 2.34}, "stiff_vibrations_per_cm": [2213], "bonded_neighbours_Å": {"Si48": "Si49 2.34, Si56 2.36, Si36 2.36, Si33 2.36", "Si49": "Br80 2.23, Br81 2.23, Si48 2.34, Si41 2.34", "Br83": "Si52 2.90", "Br84": "Si53 2.32, Si45 2.41"}, "hirshfeld_charges_e": {"Si48": -0.01, "Si49": 0.14, "Br83": -0.25, "Br84": 0.13}, "gap_eV": {"r²SCAN+rVV10": 1.44, "HSE06-D3(BJ)": 1.92}, "dipole_e_Å": -0.34, "other_bonds_since_the_reactants": "Si45–Br84, Si52–Br83 and Si53–Br84 formed, and Si45–Si53 parted"}]}, "structures": {"about": "Positions in Å of the reacting groups and the atoms that hold them, with the vacuum along +z. The minima and saddles are r²SCAN+rVV10's. The slab is periodic in its plane, so two bonded atoms may be printed a cell apart.", "the path's start": "Si33 -0.04 5.45 12.47; Si36 2.77 2.77 12.33; Si41 4.15 6.76 13.69; Si45 -1.45 6.90 13.74; Si48 1.36 4.03 13.76; Si49 2.77 5.43 15.03; Si52 5.84 2.31 14.91; Si53 -3.27 5.98 14.90; Si56 0.50 2.20 14.96; Br80 1.73 6.88 16.35; Br81 3.86 4.20 16.54; Br83 0.30 4.13 18.91; Br84 -1.39 4.92 17.48", "the saddle": "Si33 -0.04 5.46 12.49; Si36 2.75 2.79 12.34; Si41 4.16 6.76 13.66; Si45 -1.42 6.88 13.85; Si48 1.36 4.07 13.80; Si49 2.78 5.49 15.05; Si52 5.83 2.33 14.89; Si53 -3.48 5.89 15.09; Si56 0.50 2.20 14.96; Br80 1.99 7.13 16.34; Br81 3.79 4.19 16.55; Br83 0.04 4.50 18.25; Br84 -1.16 5.43 16.19", "the path's end": "Si33 0.04 5.44 12.41; Si36 2.77 2.75 12.28; Si41 4.10 6.79 13.67; Si45 -1.14 7.08 13.64; Si48 1.39 4.01 13.72; Si49 2.75 5.42 14.99; Si52 5.84 2.18 14.97; Si53 -3.98 5.71 15.46; Si56 0.55 2.21 15.00; Br80 1.68 6.80 16.37; Br81 3.81 4.15 16.50; Br83 -2.64 2.86 16.47; Br84 -1.69 5.98 15.72"}, "notes_on_the_results": {"doubts": ["By the path's end, Si45–Si53 parted too. The search didn't ask for that, and the energies include it.", "Another proposed path, which might be lower, came to nothing in DFT. The etchant had already reacted where the path began."]}, "run_times": ["r²SCAN+rVV10 relaxation in VASP, with the learned potential PET-MAD choosing the steps (80 atoms): 707 s on 16 vCPUs (AMD EPYC).", "r²SCAN+rVV10 single point in VASP, after a rough start in RPBE, 17 runs (80 to 84 atoms): 287 to 1,157 s each on 32 vCPUs (AMD EPYC, Intel Xeon).", "search for the lowest product with the learned potential PET-MAD and D3(BJ), 2 runs (82 to 84 atoms): 198 to 323 s each on 16 vCPUs (AMD EPYC).", "r²SCAN+rVV10 relaxation in VASP, with the learned potential PET-MAD choosing the steps, 13 runs (80 to 84 atoms): 257 to 747 s each on 32 vCPUs (AMD EPYC, Intel Xeon).", "r²SCAN+rVV10 relaxation of a molecule in VASP, with the learned potential PET-MAD choosing the steps, 2 runs (2 atoms): 61 to 223 s each on 8 vCPUs (AMD EPYC).", "r²SCAN+rVV10 single point of a molecule in VASP, after a rough start in RPBE, 2 runs (2 atoms): 95 to 199 s each on 8 vCPUs (AMD EPYC).", "relaxations with the learned potential PET-MAD and D3(BJ) (82 atoms): 131 s on 8 vCPUs (AMD EPYC).", "search for the step's paths with the learned potential PET-MAD and D3(BJ), 2 runs (84 atoms): 900 to 1,891 s each on 16 vCPUs (Intel Xeon).", "starts for a second search with the learned potential PET-MAD and D3(BJ), 2 runs (84 atoms): 191 to 312 s each on 8 vCPUs (Intel Xeon).", "searches for saddles and their ends with a learned potential, and not DFT, 2 runs (84 atoms): 99 to 225 s each on one shared H100.", "r²SCAN+rVV10 search for saddles and their ends in VASP, with the learned potential PET-MAD choosing the steps, 2 runs (84 atoms): 43,520 to 44,177 s each on 32 vCPUs (Intel Xeon).", "rev-vdW-DF2 single point of a molecule in VASP, after a rough start in RPBE (2 atoms): 129 s on 8 vCPUs (Intel Xeon).", "RPBE single point of a molecule in VASP, after a rough start in RPBE (2 atoms): 41 s on 8 vCPUs (AMD EPYC).", "HSE06-D3(BJ) single point of a molecule in VASP, after a rough start in RPBE (2 atoms): 54 s on 8 vCPUs (Intel Xeon).", "rev-vdW-DF2 single point in VASP, after a rough start in RPBE, 7 runs (82 to 84 atoms): 285 to 848 s each on 16 vCPUs (AMD EPYC, Intel Xeon).", "RPBE single point in VASP, after a rough start in RPBE, 7 runs (82 to 84 atoms): 130 to 581 s each on 16 vCPUs (AMD EPYC, Intel Xeon).", "HSE06-D3(BJ) single point in VASP, after a rough start in RPBE, 7 runs (82 to 84 atoms): 818 to 3,846 s each on 32 vCPUs (AMD EPYC, Intel Xeon).", "r²SCAN+rVV10 force constants by finite differences in VASP, 7 runs (82 to 84 atoms): 3,411 to 9,948 s each on 32 vCPUs (AMD EPYC, Intel Xeon).", "r²SCAN+rVV10 force constants by finite differences in VASP (2 atoms): 281 s on 8 vCPUs (AMD EPYC).", "single points on a second search's paths with the learned potential PET-MAD and D3(BJ) (84 atoms): 49 s on 4 vCPUs (AMD EPYC).", "search for open lines to the bond with the learned potential PET-MAD and D3(BJ) (84 atoms): 340 s on 16 vCPUs (Intel Xeon).", "search for an intact product with the learned potential PET-MAD and D3(BJ) (84 atoms): 291 s on 16 vCPUs (Intel Xeon)."]}